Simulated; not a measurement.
{"material": "amorphous SiO₂/largely crystalline HfO₂ with an oxide layer of 75% Sc and 25% Zr", "family": "dipole layers between amorphous silica and largely crystalline hafnia", "design": {"dopant": "Sc", "codopant": "Zr", "share": 25}, "added_cations_1e14_per_cm2": {"Sc": 5.44, "Zr": 1.81}, "method": "Learned potentials made this structure. NEP89 quenched the two films, and PET-MAD relaxed them, and then, with every mass set to 25 u, melted the middle of the stack at 5000 K, held it at 3200 K for 4.5 ps, cooled it to 1400 K in 9 ps and then to 100 K, and relaxed it. r²SCAN at 500 eV (PAW, Γ point, dipole correction) then relaxed it for up to 12 steps, towards 0.12 eV/Å. Atoms tagged 0 stayed where the potentials put them, and those tagged 2 moved as one body. The undoped stacks' and crystalline oxides' values were calculated beforehand in the DFT code, with the same PAW files. A threshold shift is the vacuum step of a blank, which is the same stack with a layer of HfO₂, less this stack's.", "check_against_measurements": "This method missed its check: for six elements, differences between mean shifts were 0.32 V off, where 0.25 was allowed and predicting no change gives 0.44. That supports a large change's direction, and not its size. The other quantities are unchecked. Measured with Sc alone, in other stacks: −0.05 V for a whole film of its oxide, with fixed charge taken out (Adachi et al., ECS Transactions 11(4), 157, 2007). No measured shift was compared for Zr.", "limits": "There is no silicon channel, gate metal or fixed charge, and the layer was put at the interface by hand. The potentials have no explicit long-range electrostatics. PET-MAD's energies favour large dipoles more than r²SCAN's do, so it probably exaggerates differences between layers. The slab's free faces can set its gap. The melt's height is fixed by an assumed volume for each oxide, which the added thickness mostly repeats.", "note": "This is one small glass. Its step scatters from glass to glass by 0.6 to 1.2 V, depending on the layer, so only the mean of many is a prediction. A state's shares are as the DFT code divides it among the atoms, and another division would give other shares.", "zero_of_the_shifts": "The blank only adds HfO₂ to HfO₂, which should shift nothing, yet its vacuum step lies 0.26 ± 0.05 V from that of the stack with no layer, for an unknown cause. So the zero of these shifts is unsure by about that much, and those from the blank were mostly more negative than the measured ones. This layer's mean shift is negative from the blank and positive from the stack with no layer, so the calculation doesn't show which way it moves a threshold.", "threshold_shift_of_all_cells_V": {"mean": -0.124, "standard_error": 0.065, "cells": 127, "mean_from_the_stack_with_no_layer": 0.14}, "r2SCAN": {"vacuum_step_hafnia_less_silica_eV": -1.475, "slab_gap_eV": 4.409, "highest_filled_state_shares": {"O": 0.95, "Si": 0.02, "Hf": 0.01, "Zr": 0.0, "Sc": 0.02}, "lowest_empty_state_shares": {"O": 0.4, "Si": 0.0, "Hf": 0.59, "Zr": 0.0, "Sc": 0.01}, "threshold_shift_V": 0.707, "largest_force_left_eV_per_angstrom": 0.115, "dopants": {"Sc": {"effective_coordination_number": 5.21, "oxygen_bond_angstrom": 2.081, "share_of_its_oxygens_on_Si": 0.37, "share_of_its_oxygens_on_Hf": 0.67}, "Zr": {"effective_coordination_number": 4.41, "oxygen_bond_angstrom": 2.045, "share_of_its_oxygens_on_Si": 0.5, "share_of_its_oxygens_on_Hf": 0.25}}, "Si_O_Si_bridges": 41, "oxygens_on_one_Si": 14, "O_O_bonds": 0}, "structure_from_the_learned_potentials": {"cell_angstrom": [10.5, 10.5, 29.0], "elements": "O Si Si O O Si Si O O Si O O O O O O Si Si O O O O O Si O O O O O Si O O Si Si Si O O O O O Si O Si O O Si O Si O O O O O O Si Si Si O Si O Si O O O O O Si Si Si O O O O O Hf O O O O O Hf O Hf O Hf O O O O Hf O O O O O Hf O Hf Hf O Hf O O Hf Hf O O O O Hf O O Hf O O Hf Hf O Hf Hf O Hf Hf O O O Hf O O O O Hf O Hf O O Hf Hf O O O O O O Zr Sc Sc O Sc O Zr O O O Sc Sc O O O O O O O Sc O", "tags": "100010010110110111110011000011111010011100101100100110011100101100100111222212212121221211222221122221211212112212211212111111212112211222111111111111111111111111111", "positions_angstrom": [[9.66, 2.951, 13.412], [0.858, 0.258, 6.76], [0.683, 7.931, 6.412], [0.767, 7.976, 8.042], [8.553, 3.045, 17.558], [5.648, 7.048, 6.667], [1.409, 3.101, 6.825], [5.396, 10.495, 14.719], [6.904, 7.275, 5.614], [2.364, 1.721, 12.573], [10.037, 9.133, 10.017], [8.52, 2.298, 8.288], [4.448, 10.389, 10.412], [4.994, 7.825, 11.052], [2.857, 6.079, 8.132], [0.815, 7.96, 12.212], [4.094, 5.275, 14.306], [4.729, 1.468, 10.628], [8.728, 7.564, 11.667], [2.568, 6.819, 10.791], [10.346, 3.455, 6.567], [1.143, 9.414, 5.878], [3.419, 8.373, 16.018], [10.001, 8.618, 11.55], [4.306, 6.373, 6.011], [8.108, 4.556, 7.066], [7.948, 8.412, 7.699], [8.141, 2.042, 5.814], [9.599, 9.78, 12.588], [7.582, 2.558, 9.654], [8.923, 4.894, 11.895], [3.323, 8.516, 12.893], [5.124, 6.24, 11.418], [8.178, 8.204, 6.078], [5.563, 9.316, 10.899], [1.36, 10.481, 8.283], [1.685, 6.778, 5.884], [1.735, 1.996, 11.072], [6.66, 9.295, 9.712], [1.691, 0.417, 13.261], [8.206, 0.493, 6.368], [6.148, 6.028, 7.815], [8.528, 3.338, 12.316], [6.993, 0.261, 7.463], [4.634, 3.765, 14.541], [2.336, 8.185, 11.625], [1.627, 2.932, 8.412], [8.802, 3.104, 6.891], [6.241, 9.838, 12.244], [5.395, 8.51, 7.396], [6.852, 3.969, 9.317], [7.059, 2.996, 12.893], [4.596, 5.474, 10.09], [9.749, 0.4, 6.882], [2.838, 5.842, 6.538], [2.321, 2.892, 9.852], [8.198, 6.088, 11.099], [3.856, 2.392, 9.641], [6.639, 9.308, 8.131], [1.596, 1.596, 6.192], [7.214, 3.291, 16.608], [2.412, 4.269, 6.252], [6.685, 5.984, 11.593], [6.302, 1.681, 10.229], [9.667, 7.594, 5.889], [8.064, 9.692, 5.373], [3.035, 5.726, 9.727], [0.899, 9.18, 9.133], [7.376, 5.182, 8.383], [8.313, 6.024, 9.461], [8.653, 2.565, 10.865], [2.22, 4.442, 10.247], [4.52, 6.633, 21.815], [4.19, 8.382, 23.626], [3.042, 10.133, 23.2], [6.999, 4.883, 23.58], [8.475, 1.41, 19.619], [9.443, 8.386, 23.623], [7.042, 10.136, 21.621], [8.477, 8.39, 19.724], [0.378, 1.383, 22.094], [0.594, 3.119, 18.039], [5.635, 4.882, 22.102], [5.926, 8.45, 19.681], [3.045, 3.132, 23.198], [1.747, 4.888, 23.576], [3.155, 4.881, 19.843], [7.048, 6.627, 21.619], [3.318, 6.429, 17.808], [7.347, 10.163, 19.449], [4.518, 3.133, 21.807], [4.516, 10.135, 21.816], [9.769, 6.636, 21.811], [1.746, 1.383, 23.566], [9.442, 4.888, 23.627], [4.602, 1.438, 18.452], [3.14, 8.294, 19.565], [8.298, 6.633, 23.203], [5.633, 1.385, 22.105], [9.44, 1.379, 23.622], [8.296, 3.134, 23.209], [3.497, 3.127, 17.991], [1.792, 3.137, 21.614], [1.958, 3.102, 19.517], [4.556, 4.854, 18.425], [7.048, 3.133, 21.622], [5.891, 1.523, 20.023], [9.768, 3.137, 21.818], [3.155, 1.393, 19.853], [2.094, 10.103, 19.504], [9.762, 10.133, 21.805], [7.001, 8.382, 23.572], [9.971, 4.88, 17.932], [1.792, 10.13, 21.613], [1.797, 6.632, 21.614], [7.404, 3.119, 19.566], [7.297, 6.687, 19.409], [4.187, 1.387, 23.626], [4.477, 8.256, 17.882], [3.044, 6.632, 23.201], [0.61, 4.942, 19.832], [4.729, 8.609, 14.475], [1.982, 6.606, 19.499], [8.54, 10.073, 14.853], [5.895, 4.841, 19.98], [0.619, 8.305, 19.943], [0.383, 4.887, 22.099], [4.962, 6.352, 15.192], [1.749, 8.385, 23.571], [6.218, 0.328, 17.907], [0.706, 6.72, 17.823], [8.296, 10.132, 23.202], [6.999, 1.387, 23.581], [9.886, 8.431, 18.249], [2.087, 2.935, 13.603], [4.189, 4.879, 23.621], [0.382, 8.386, 22.095], [5.631, 8.384, 22.102], [7.28, 4.733, 15.969], [8.653, 10.037, 17.754], [6.071, 3.257, 17.892], [0.669, 1.369, 19.937], [8.58, 6.815, 17.679], [5.876, 6.422, 17.942], [0.499, 3.191, 14.817], [10.032, 1.296, 18.138], [1.876, 7.04, 15.961], [6.696, 7.833, 14.211], [6.975, 10.388, 16.094], [4.106, 1.738, 12.212], [0.125, 10.193, 14.495], [8.421, 4.879, 19.424], [2.051, 9.166, 10.319], [4.36, 5.748, 12.743], [6.793, 6.673, 15.971], [5.634, 2.204, 13.949], [0.584, 8.543, 15.438], [3.663, 10.205, 18.05], [0.192, 1.398, 15.689], [6.852, 2.028, 15.683], [2.556, 5.592, 14.778], [0.718, 10.061, 18.048], [10.479, 4.736, 15.986], [7.749, 9.148, 13.246], [6.012, 8.584, 16.546]]}, "structure_after_r2SCAN": {"cell_angstrom": [10.5, 10.5, 29.0], "elements": "O Si Si O O Si Si O O Si O O O O O O Si Si O O O O O Si O O O O O Si O O Si Si Si O O O O O Si O Si O O Si O Si O O O O O O Si Si Si O Si O Si O O O O O Si Si Si O O O O O Hf O O O O O Hf O Hf O Hf O O O O Hf O O O O O Hf O Hf Hf O Hf O O Hf Hf O O O O Hf O O Hf O O Hf Hf O Hf Hf O Hf Hf O O O Hf O O O O Hf O Hf O O Hf Hf O O O O O O Zr Sc Sc O Sc O Zr O O O Sc Sc O O O O O O O Sc O", "tags": "100010010110110111110011000011111010011100101100100110011100101100100111222212212121221211222221122221211212112212211212111111212112211222111111111111111111111111111", "positions_angstrom": [[9.663, 3.192, 13.341], [0.858, 0.258, 6.76], [0.683, 7.931, 6.412], [0.767, 7.976, 8.042], [8.478, 3.655, 17.116], [5.648, 7.048, 6.667], [1.409, 3.101, 6.825], [5.281, 11.059, 14.414], [6.904, 7.275, 5.614], [2.347, 1.888, 12.513], [10.018, 9.146, 9.959], [8.52, 2.298, 8.288], [4.351, 10.517, 10.2], [4.815, 7.88, 10.788], [2.857, 6.079, 8.132], [0.772, 7.947, 12.186], [4.029, 5.608, 14.187], [4.721, 1.562, 10.537], [8.676, 7.719, 11.602], [2.463, 6.818, 10.729], [10.346, 3.455, 6.567], [1.143, 9.414, 5.878], [3.284, 8.925, 15.587], [10.014, 8.674, 11.502], [4.306, 6.373, 6.011], [8.108, 4.556, 7.066], [7.948, 8.412, 7.699], [8.141, 2.042, 5.814], [9.678, 9.936, 12.425], [7.607, 2.58, 9.658], [8.914, 5.077, 11.801], [3.274, 8.615, 12.751], [5.068, 6.338, 11.281], [8.178, 8.204, 6.078], [5.36, 9.378, 10.744], [1.36, 10.481, 8.283], [1.685, 6.778, 5.884], [1.725, 2.002, 11.0], [6.623, 9.354, 9.722], [1.697, 0.616, 13.266], [8.206, 0.493, 6.368], [6.148, 6.028, 7.815], [8.528, 3.537, 12.239], [6.993, 0.261, 7.463], [4.579, 4.13, 14.554], [2.281, 8.178, 11.564], [1.627, 2.932, 8.412], [8.802, 3.104, 6.891], [5.861, 9.872, 12.182], [5.395, 8.51, 7.396], [6.852, 3.969, 9.317], [7.003, 3.303, 12.69], [4.552, 5.461, 10.032], [9.749, 0.4, 6.882], [2.838, 5.842, 6.538], [2.327, 2.929, 9.824], [8.154, 6.248, 11.027], [3.885, 2.53, 9.572], [6.639, 9.308, 8.131], [1.596, 1.596, 6.192], [7.148, 3.844, 16.143], [2.412, 4.269, 6.252], [6.634, 6.195, 11.495], [6.323, 1.695, 10.227], [9.667, 7.594, 5.889], [8.064, 9.692, 5.373], [2.986, 5.718, 9.709], [0.899, 9.18, 9.133], [7.376, 5.182, 8.383], [8.294, 6.093, 9.406], [8.69, 2.643, 10.857], [2.164, 4.457, 10.255], [4.378, 7.259, 21.282], [4.048, 9.009, 23.093], [2.899, 10.759, 22.667], [6.856, 5.509, 23.047], [8.341, 2.002, 19.122], [9.301, 9.012, 23.09], [6.899, 10.763, 21.088], [8.385, 8.986, 19.124], [0.235, 2.01, 21.561], [0.568, 3.766, 17.377], [5.492, 5.509, 21.569], [5.812, 9.055, 19.236], [2.902, 3.759, 22.665], [1.604, 5.515, 23.043], [3.036, 5.487, 19.324], [6.905, 7.253, 21.086], [3.196, 7.043, 17.329], [7.278, 10.739, 18.964], [4.375, 3.759, 21.274], [4.374, 10.762, 21.283], [9.626, 7.263, 21.278], [1.603, 2.01, 23.033], [9.3, 5.515, 23.094], [4.476, 2.04, 17.94], [3.021, 8.899, 19.082], [8.155, 7.26, 22.67], [5.49, 2.012, 21.572], [9.298, 2.005, 23.089], [8.153, 3.76, 22.676], [3.391, 3.737, 17.482], [1.65, 3.763, 21.081], [1.838, 3.726, 18.968], [4.444, 5.455, 17.907], [6.905, 3.76, 21.089], [5.739, 2.197, 19.505], [9.626, 3.764, 21.285], [3.03, 2.011, 19.326], [1.987, 10.716, 18.994], [9.62, 10.76, 21.272], [6.859, 9.009, 23.039], [9.824, 5.504, 17.424], [1.65, 10.757, 21.08], [1.654, 7.259, 21.081], [7.277, 3.722, 19.069], [7.21, 7.308, 18.931], [4.044, 2.014, 23.093], [4.355, 8.868, 17.426], [2.902, 7.258, 22.668], [0.478, 5.51, 19.321], [4.769, 9.096, 14.146], [1.862, 7.206, 19.006], [8.383, 10.618, 14.389], [5.752, 5.415, 19.468], [0.497, 8.903, 19.387], [0.241, 5.514, 21.566], [4.861, 6.802, 14.937], [1.607, 9.012, 23.038], [6.07, 0.834, 17.491], [0.61, 7.242, 17.346], [8.153, 10.759, 22.669], [6.856, 2.014, 23.048], [9.851, 9.033, 17.594], [2.079, 3.171, 13.452], [4.046, 5.505, 23.088], [0.239, 9.013, 21.562], [5.488, 9.011, 21.569], [7.252, 5.246, 15.439], [8.554, 10.654, 17.205], [5.98, 3.858, 17.376], [0.539, 2.047, 19.398], [8.468, 7.37, 17.126], [5.776, 7.034, 17.51], [0.528, 3.695, 14.698], [9.917, 1.912, 17.618], [1.832, 7.511, 15.589], [6.742, 8.227, 13.918], [6.909, 10.938, 15.721], [4.08, 1.879, 12.101], [-0.026, 10.667, 14.346], [8.29, 5.503, 18.936], [2.028, 9.193, 10.309], [4.283, 5.874, 12.59], [6.785, 7.158, 15.625], [5.506, 2.597, 13.732], [0.225, 9.039, 15.442], [3.532, 10.804, 17.549], [0.06, 1.869, 15.502], [6.853, 2.503, 15.326], [2.461, 5.854, 14.618], [0.615, 10.695, 17.573], [10.288, 5.377, 15.471], [7.71, 9.51, 12.889], [5.886, 9.128, 16.071]]}, "run_times": ["melt and quench of 2 cells with the learned potential PET-MAD, 64 runs (165 atoms): 1,986 to 4,777 s each on 4 vCPUs (AMD EPYC, Intel Xeon).", "r²SCAN relaxation, 128 runs (165 atoms): 116 to 967 s each on 16 vCPUs (AMD EPYC, Intel Xeon).", "HSE06 single point, 4 runs (165 atoms): 430 to 681 s each on 16 vCPUs (AMD EPYC)."]}